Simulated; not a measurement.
{"formula": "SrCl2", "space_group": "Fm-3m", "property": "the optical frequencies, with the atoms that move in each", "method": {"name": "lattice dynamics at Γ, starting from the crystal as relaxed in r²SCANh", "program": "our DFT code", "run_in": "r²SCANh", "as_run": ["Our DFT code calculated the vibrations at Γ by perturbation theory in r²SCANh, for the relaxed crystal."], "in_general": "The harmonic frequencies at the zone centre of the primitive cell are calculated in the ground state's own method and magnetic order, for a metal or an insulator. They leave out the longitudinal shift, anharmonicity and the rest of the zone, so they can't show that a crystal is stable. Against 15 or more crystals' measurements, r²SCAN's and HSE06's highest frequency was typically 2 or 3% off, more if soft. Our DFT code gives the force constants, or VASP the forces on displaced atoms, from which our own scripts take them. The scripts impose the crystal's symmetry and the acoustic sum rule, and find the modes."}, "notes": ["Our DFT code calculated the vibrations at Γ by perturbation theory in r²SCANh, for the relaxed crystal."], "structure": {"cell": {"a": 6.995}, "sites": [["Sr", "4a", 0, 0, 0], ["Cl", "8c", 0.25, 0.25, 0.25]], "relaxed_in": "r²SCANh", "starting_structure": "a measured one from the Crystallography Open Database"}, "values": {"lowest_optical_vibration_at_Γ_in_cm⁻¹": 140, "highest_vibration_at_Γ_without_the_longitudinal_shift_in_cm⁻¹": 183}, "notes_on_the_results": {"notes": ["Optical vibrations at Γ in cm⁻¹, each with the element that has the largest share of its kinetic energy: 140 (×3, 55% Cl), 183 (×3, 100% Cl). In a polar crystal these are the transverse frequencies.", "Each element's frequency in cm⁻¹, if one of its atoms moved in every primitive cell, all in step, with the other atoms held, as a root mean square over sites and directions: Sr 93 and Cl 149. The root mean square of all the frequencies at Γ, with the three acoustic ones as zero, is 133 cm⁻¹."]}, "run_times": {"this_calculation": ["Our DFT code, r²SCANh DFPT Γ-point phonons with their ground state (3 atoms, 5×5×5 k-mesh): 1.9 min on 16 vCPUs (Intel Xeon)."]}}